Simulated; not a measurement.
{"formula": "Sc3IrGe3", "space_group": "Pnma", "property": "Mössbauer parameters", "of": {"nucleus": "193Ir"}, "method": {"name": "r²SCAN", "program": "dft", "known_error": "These runs use's own PAW data, which differ from the ground state's."}, "notes": ["Spin–orbit coupling is left out, which can move the gradients at and beside Ir. In our tests it moved some heavy elements' by next to nothing, and Bi's in Bi₂Se₃ by over half."], "structure": {"cell": {"a": 11.85, "b": 4.094, "c": 10.397}, "sites": [["Sc", "4c", 0.0168, 0.25, 0.1226], ["Sc", "4c", 0.103, 0.25, 0.4195], ["Sc", "4c", 0.2981, 0.25, 0.1596], ["Ir", "4c", 0.1679, 0.25, 0.8885], ["Ge", "4c", 0.0477, 0.25, 0.6834], ["Ge", "4c", 0.3201, 0.25, 0.5147], ["Ge", "4c", 0.3402, 0.25, 0.755]], "relaxed_in": "r²SCAN", "starting_structure": "a guess, made by putting other elements into another crystal's structure, and relaxing or resizing it with learned potentials"}, "values": {"sites": {"Ir": {"isomer_shift_mm_per_s": -0.16, "quadrupole_splitting_mm_per_s": -0.96, "Vzz_1e21_V_per_m2": -6.0, "asymmetry": 0.45, "Vzz_axis": "along b"}}}, "ground_state": {"method": "r²SCAN", "program": "dft", "energy_above_hull_meV_per_atom": 20, "magnetic_order": "none"}, "notes_on_the_results": {"notes": ["The parameters are for atoms at rest. Velocities are for the γ ray of 73 keV. The splitting has the sign of eQVzz, for the ground level's tabulated quadrupole moment Q of +751 mb (Stone, IAEA, INDC(NDS)-0833, 2021).", "By Löwdin's projections in the DFT code, Ir's d orbitals hold 8.11 electrons, and dxy + dx²−y² − (dxz + dyz)/2 − dz² is −0.07, with z along the axis of Vzz. These counts move charge from anions to cations, so they compare only between sites with like neighbours, and to about 0.03 electron. A positive imbalance makes Vzz more positive, but uneven p orbitals, which aren't counted, often outweigh it.", "The isomer shift is against Ir metal, from the density at the nucleus by a straight line that is fitted to the measured shifts of 7 sites. So few sites make the known error itself unsure, and five of them are complex ions, which we calculated in salts of our own choice."]}, "run_times": {"this_property": ["r²SCAN single point with electric field gradients (28 atoms, 216 k-points): 5.5 min on 4 vCPUs (Intel Xeon).", "r²SCAN single point with electric field gradients on a coarser k-mesh as a check (28 atoms, 108 k-points): 62 s on 4 vCPUs (Intel Xeon).", "r²SCAN single point (28 atoms, 192 k-points): 2.1 min on 16 vCPUs (Intel Xeon).", "Together these used 59 vCPU-minutes."]}}